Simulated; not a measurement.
{"formula": "HfZrGe2O8", "space_group": "I-4m2", "property": "spin–orbit splittings at the band edges", "method": {"name": "r²SCAN with spin–orbit coupling", "program": "dft", "known_error": "In our tests on 11 semiconductors with no atom heavier than tellurium, r²SCAN's split-off energies were typically 5% under the measured ones (in Carrier and Wei, arXiv:cond-mat/0403409), while its gaps are usually too narrow, and its spin splittings have had only one test against measurement (Sakano et al., arXiv:1205.3005)."}, "notes": ["The bands, and so the gap, were made self-consistent with spin–orbit coupling, with no atom moved.", "The remaining notes are on the crystal's structure and ground state.", "The gap in r²SCAN is typically 20 to 30% too narrow, by our tests."], "values": {"r²SCAN_gap_without_the_coupling_eV": 5.1, "r²SCAN_gap_with_the_coupling_eV": 5.1, "valence_top_at": "Γ", "conduction_bottom_at": "Γ", "valence_spin_splitting_meV": 0, "valence_spin_splitting_coefficient_α_eV_Å": "under 0.05", "conduction_spin_splitting_meV": 0, "conduction_spin_splitting_coefficient_α_eV_Å": "under 0.05"}, "structure": {"cell": {"a": 6.692, "c": 6.266}, "sites": [["Hf", "2a", 0, 0, 0], ["Zr", "2c", 0, 0.5, 0.25], ["Ge", "2b", 0, 0, 0.5], ["Ge", "2d", 0, 0.5, 0.75], ["O", "8i", 0.1867, 0, 0.6937], ["O", "8i", 0.3117, 0, 0.0579]], "relaxed_in": "r²SCAN", "starting_structure": "a calculated one from the Alexandria database"}, "ground_state": {"method": "r²SCAN", "program": "dft", "energy_above_hull_meV_per_atom": 21, "magnetic_order": "none"}, "notes_on_the_results": {"notes": ["Without the coupling, neither edge is a threefold level that lies clear of the other bands, so no split-off energy is given.", "Spins at the valence edge: the band's two branches lie within 1 meV of each other. Near Γ they have no splitting that is linear in k, or one with a coefficient under 0.05 eV Å.", "Spins at the conduction edge: the band's two branches lie within 1 meV of each other. Near Γ they have no splitting that is linear in k, or one with a coefficient under 0.05 eV Å. The fit gives about 0.024, which is too small to be resolved here."]}, "run_times": {"this_property": ["r²SCAN+SOC single point with band energies (12 atoms, 4×4×4 k-mesh, with a search for the band edges over many further k-points): 19 s on 16 vCPUs (AMD EPYC)."]}}